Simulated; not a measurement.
{"formula": "Ru3Ga2Ge", "space_group": "Cmmm", "property": "relaxed structure and formation energy", "method": {"name": "r²SCAN", "program": "dft", "known_error": "On alloys and other crystals with few anions or none in our tests, it missed measured formation enthalpies by 0.05 eV per atom and volumes by 1.5% on average. Its competing phases and elements may have used any of our builds. Put on one zero, their energies agreed within 0.13 meV per atom in nine of ten, but about one magnetic run in fifty ended in another state."}, "notes": ["A learned potential took the relaxation's first steps, and DFT finished it. No distortion of lower symmetry was looked for, except any that an order of spins or orbitals brings, so the crystal may be unstable against one.", "The hull is built from a list of measured and predicted phases of these elements, in the same method. Most of those were relaxed by a learned potential and then loosely by DFT, which in a few left the potential's cell as it was.", "In our tests the cohesive energies of 22 transition metals missed by 0.4 eV per atom on average, and a compound carries its elements' errors in proportion.", "The states at the Fermi level are averaged over about 0.1 eV.", "A label such as Ru1 counts that element's sites, in the structure's order.", "The formation energy is relative to hcp Ru, α-Ga and diamond Ge.", "Our list of phases has no other structure of this formula, so none was compared."], "values": {"formation_energy_eV_per_atom": -0.314, "energy_above_hull_meV_per_atom": 0, "cohesive_energy_eV_per_atom": 5.06, "band_gap_eV": 0.0, "states_at_fermi_level_per_eV_per_atom": 0.68, "unenhanced_sommerfeld_coefficient_mJ_per_K2_per_mol_of_atoms": 1.61, "density_g_per_cm3": 10.57, "volume_Å3_per_atom": 13.5, "magnetic_order": "none", "dimensions_of_bonding": 3, "is_polar": false, "nearest_neighbours_Å": {"Ru–Ge": 2.55, "Ru–Ga": 2.6}, "neighbours": {"Ru1": "4 Ge at 2.60 Å, 4 Ga at 2.63 Å and 6 Ru (4 at 2.96 and 2 at 3.00 Å)", "Ru2": "2 Ge at 2.55 Å, 6 Ga (4 at 2.60 and 2 at 2.61 Å) and 6 Ru (2 at 2.96, 2 at 3.00 and 2 at 3.09 Å)", "Ga": "8 Ru (4 at 2.60, 2 at 2.61 and 2 at 2.63 Å), 4 Ga (2 at 2.94 and 2 at 3.00 Å) and 2 Ge at 3.03 Å", "Ge": "8 Ru (4 at 2.55 and 4 at 2.60 Å), 2 Ge at 3.00 Å and 4 Ga at 3.03 Å"}, "lowest_mixture_of_other_formulas": [{"formula": "Ru6Ga5Ge", "space_group": "Cmmm", "share_of_atoms": 0.5, "formation_energy_eV_per_atom": -0.322, "structure_is_from": "Alexandria"}, {"formula": "Ru2GaGe", "space_group": "Fm-3m", "share_of_atoms": 0.5, "formation_energy_eV_per_atom": -0.302, "structure_is_from": "the Materials Project"}], "energy_above_that_mixture_meV_per_atom": -2}, "structure": {"cell": {"a": 4.242, "b": 12.729, "c": 2.999}, "sites": [["Ru", "2a", 0, 0, 0], ["Ru", "4i", 0, 0.3382, 0], ["Ga", "4j", 0, 0.1701, 0.5], ["Ge", "2c", 0.5, 0, 0.5]], "relaxed_in": "r²SCAN", "before_relaxation": {"source": "a guess, made by putting other elements into another crystal's structure, and relaxing or resizing it with learned potentials", "space_group": "Cmmm", "cell": {"a": 4.242, "b": 12.728, "c": 2.998}, "sites": [["Ru", "2a", 0, 0, 0], ["Ru", "4i", 0, 0.3376, 0], ["Ga", "4j", 0, 0.1695, 0.5], ["Ge", "2c", 0.5, 0, 0.5]]}}, "notes_on_the_results": {"notes": ["The relaxed crystal is itself among the listed phases, one built by analogy with a form of Ru₃Al₂Ge.", "No lower state came from starting with parallel or opposed spins."]}, "run_times": {"relaxation_and_ground_state": ["The learned potential PET-MAD, first guess at the structure, which DFT may not use (6 atoms): 7 s on 4 vCPUs (AMD EPYC).", "r²SCAN single point, 12 runs: from 8 s (6 atoms, 120 k-points, spin-polarised) to 23 s (12 atoms, 192 k-points, spin-polarised, light settings) on 4 vCPUs (AMD EPYC), summing to 3.0 min.", "r²SCAN relaxation (6 atoms, 432 k-points, 4 steps): 17 s on 4 vCPUs (AMD EPYC).", "r²SCAN single point with band energies (6 atoms, 486 k-points, bands at 415 k-points): 9 s on 16 vCPUs (AMD EPYC).", "Together these used 16 vCPU-minutes."]}}